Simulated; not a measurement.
{"formula": "AgMg2InTe4", "space_group": "I-42m", "property": "thermal expansion", "method": {"name": "the quasi-harmonic approximation to first order (Grüneisen's relation), by finite displacements in r²SCAN+rVV10", "program": "The DFT code for the forces and stresses, with our own scripts for the phonons and their sums", "known_error": "In our test of r²SCAN on 31 insulators without moments, mostly simple and all bonded in three dimensions, which left out unsettled results, the mean coefficient near 300 K was typically 9% from the measured one, and nine in ten were within 20%."}, "notes": ["Wavevectors q are in the reciprocal axes of the conventional cell.", "The values leave out spin–orbit coupling.", "The remaining notes are on the crystal's structure and ground state.", "r²SCAN+rVV10 puts Cu's and Ag's filled d levels too high, so such a compound's gap is typically 0.6 to 1.1 eV too narrow, and can close.", "With spin–orbit coupling a gap in r²SCAN+rVV10 is usually too narrow, so it needn't be nearer the real one than the gap without."], "values": {"mean_linear_expansion_at_300_K_1e-6_per_K": null}, "structure": {"cell": {"a": 6.484, "c": 12.718}, "sites": [["Ag", "2a", 0, 0, 0], ["Mg", "4d", 0, 0.5, 0.25], ["In", "2b", 0, 0, 0.5], ["Te", "8i", 0.2496, 0.2496, 0.1259]], "relaxed_in": "r²SCAN+rVV10", "starting_structure": "a calculated one from the Alexandria database"}, "ground_state": {"method": "r²SCAN+rVV10", "program": "dft", "energy_above_hull_meV_per_atom": 9, "magnetic_order": "none"}, "notes_on_the_results": {"notes": ["The expansion isn't settled, since its modes vary too much over the zone: a set of wavevectors and a finer one give mean linear coefficients of 5.0 and 5.1 × 10⁻⁶/K, and differ by up to 1.4 along an axis. The numbers that follow may be far off, and aren't counted as results. The phonons are frozen waves at 3 special wavevectors, in supercells of up to 32 atoms, with the crystal pulled and pushed by up to 0.8%. As a check, a set that samples the zone more coarsely (2 special wavevectors, in supercells of up to 32 atoms) gives a mean coefficient of 5.0 × 10⁻⁶/K and a mean Grüneisen parameter of 0.51, both at 300 K. Along an axis the two sets' coefficients differ by up to 1.4 × 10⁻⁶/K. Both sets were chosen by the learned potentials PET-OMAD and PET-MAD, which give 5.4 and 10.1 × 10⁻⁶/K for the mean coefficient at 300 K, on structures that the potentials relaxed and DFT didn't.", "At 300 K the mean linear coefficient is 5.1 × 10⁻⁶/K: 6.2 across c and 2.9 along c. The mean coefficient is 1.7 at 100 K, 4.4 at 200 K, 5.4 at 400 K, 5.5 at 500 K, 5.6 at 700 K, 5.7 at 1000 K and 5.7 at 1300 K, and averages 5.5 from 300 to 1000 K. The modes and the stiffness are kept as at 0 K, so above 300 K a real crystal's coefficient usually rises further than these do.", "At 300 K the coefficient is the mean Grüneisen parameter, 0.52, times the heat capacity, 1.18 J/(K cm³), over three times the bulk modulus, 40.4 GPa by Reuss's bound, all at the volume that zero-point motion gives at 0 K. The first two multiply to the thermal pressure coefficient, by which the pressure rises at fixed volume: 0.62 MPa/K. The full quasi-harmonic approximation, which lets the crystal soften as it swells and here, as a simplification, takes each frequency as a straight line in the strain, gives 5.3 × 10⁻⁶/K, and in insulators tends to overshoot.", "The lowest third of the modes, at 43 cm⁻¹ on average and with 59% of their kinetic energy on Te, have a Grüneisen parameter of −1.42, and add −4.8 × 10⁻⁶/K to the mean coefficient. For the middle third (119 cm⁻¹, 70% on Te) those are 1.55 and 5.1, and for the highest (230 cm⁻¹, 66% on Mg) 1.56 and 4.8. In the coarser set of wavevectors the parameters differ from these by up to 0.07, and the frequencies by up to 1%.", "Modes with a negative Grüneisen parameter, which stiffen as the crystal swells, take 4.9 × 10⁻⁶/K from the mean coefficient, which is 49% of what the rest adds. In the coarser set that share is 50%. They lie at 40 cm⁻¹ on average, with 60% of their kinetic energy on Te.", "If the cell were held, the thermal pressure would grow by 0.64 across c and 0.58 along c, in MPa/K. The compliances that turn that into strain, at the volume of 0 K, are S₁₁ + S₁₂ = 27.1, S₁₃ = −19.3 and S₃₃ = 47.7 per TPa.", "Zero-point motion changes the static crystal's volume by +0.36%, and warming to 300 K by a further +0.22%, which makes 33.61 Å³ per atom. That takes the bulk modulus from the static crystal's 41.0 GPa to 40.1. The heat capacity at 300 K is 23.9 J/(K·mol of atoms) at constant volume, and 23.9 at constant pressure.", "The calculated modes' frequencies follow, in cm⁻¹ at the volume of 0 K, with each one's Grüneisen parameter under an even pressure in brackets. At q = (1/4, 1/4, 1/2), which stands for 50.0% of the zone: 25 (−1.94), 26 (−1.68), 36 (−2.08), 39 (−2.39), 46 (−2.10), 48 (−0.72), 56 (−0.53), 66 (−0.91), 81 (0.69), 105 (1.59), 106 (1.42), 113 (1.62), 124 (2.12), 124 (2.09), 132 (1.72), 166 (1.37), 167 (1.36), 173 (1.31), 236 (1.84), 244 (1.83), 247 (1.59), 254 (1.61), 256 (1.55), 266 (1.36). At q = (1/4, 1/4, 0), which stands for 25.0% of the zone: 21 (−1.49), 32 (−0.65), 37 (−2.03), 37 (−2.60), 48 (−0.36), 50 (−1.73), 55 (0.41), 67 (−0.80), 72 (−0.28), 105 (1.36), 108 (1.74), 116 (1.81), 125 (1.89), 126 (2.03), 130 (1.55), 166 (1.39), 166 (1.37), 173 (1.36), 236 (1.82), 244 (1.83), 248 (1.41), 251 (1.66), 254 (1.59), 264 (1.50). At q = (1/4, 1/4, 1), which stands for 25.0% of the zone: 30 (−2.04), 36 (−1.04), 41 (−0.86), 41 (−2.06), 43 (−1.28), 48 (−1.57), 48 (−1.24), 61 (−1.35), 91 (0.88), 100 (1.28), 108 (1.42), 110 (1.72), 122 (2.20), 125 (2.15), 133 (1.85), 167 (1.37), 169 (1.34), 172 (1.27), 235 (1.86), 244 (1.83), 246 (1.71), 256 (1.57), 257 (1.54), 267 (1.26).", "In DFT the crystal has no imaginary mode at the wavevectors that were calculated for these numbers, near the volume that zero-point motion gives it. It is stable throughout the zone in the learned potentials PET-OMAD, PET-MAD and PET-OMat, on structures that the potentials relaxed and DFT didn't. Left out are defects, melting and other changes of phase, and any anharmonicity beyond the modes' shift with strain.", "A separate calculation of its harmonic spectrum, by frozen waves, found no imaginary mode at its own wavevectors."]}, "run_times": {"this_property": ["The learned potential PET-OMAD, relaxation, and quasi-harmonic phonons in supercells (8-atom unit cell): 83 s on 4 vCPUs (Intel Xeon).", "The learned potential PET-MAD, relaxation, and quasi-harmonic phonons in supercells (8-atom unit cell): 2.9 min on 4 vCPUs (AMD EPYC).", "The learned potential PET-OMat, relaxation, and quasi-harmonic phonons in supercells (8-atom unit cell): 1.9 min on 4 vCPUs (AMD EPYC).", "r²SCAN+rVV10 single point, 14 runs (8 atoms, 5×5×5 k-mesh): 15 to 19 s each on 4 vCPUs (AMD EPYC), summing to 4.0 min.", "r²SCAN+rVV10 single point, 112 runs (32 atoms, 24 k-points): 20 to 55 s each on 16 vCPUs, summing to 67 min.", "Together these used 19 vCPU-hours."]}}